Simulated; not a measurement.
{"formula": "MgHf4InC2", "space_group": "P-6m2", "property": "Bader charges", "method": {"name": "r²SCAN, with Bader's analysis of the density", "program": "our DFT code", "known_error": "In our tests on over 100 crystals, our DFT code's and VASP's mean charges of an element differed by 0.01 e in the median, and by about 0.3 e at most, in perchlorates, where our DFT code's match a calculation with all the electrons."}, "notes": ["Sites are numbered by element in the order of the structure's list, and are given only where an element's atoms differ by 0.05 e or more.", "A Bader charge is not an oxidation state: in a salt it's usually smaller, and in an alloy it also counts how the atoms share the space.", "Our own script averages the atoms' charges, and gives any maximum of the density on a bond between two like atoms of a non-metal or metalloid to those atoms.", "Electrons between the atoms, as in an electride, count as an atom's unless the density has a maximum there.", "The values leave out spin–orbit coupling."], "values": {"mean_charges_e": {"Mg": 1.12, "Hf": 1.11, "In": -0.92, "C": -2.32}, "charges_of_unlike_sites_e": {"Hf1": 1.62, "Hf2": 0.6}, "mean_basin_volumes_Å3": {"Mg": 11.2, "Hf": 19.1, "In": 27.4, "C": 14.2}}, "structure": {"cell": {"a": 3.297, "c": 15.231}, "sites": [["Mg", "1a", 0, 0, 0], ["Hf", "2g", 0, 0, 0.3366], ["Hf", "2h", "1/3", "2/3", 0.1755], ["In", "1d", "1/3", "2/3", 0.5], ["C", "2i", "2/3", "1/3", 0.2567]], "relaxed_in": "r²SCAN", "starting_structure": "a calculated one from the Open Quantum Materials Database"}, "ground_state": {"method": "r²SCAN", "program": "our DFT code", "energy_above_hull_meV_per_atom": 26, "magnetic_order": "none"}, "run_times": {"this_property": ["Our DFT code, r²SCAN single point with Bader charges (8 atoms, 900 k-points): 44 s on 4 vCPUs (AMD EPYC)."]}}